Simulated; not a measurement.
{"formula": "CaRu3O12", "space_group": "R3c", "property": "Bader charges", "method": {"name": "r²SCAN, with Bader's analysis of the density", "program": "our DFT code", "known_error": "In our tests on over 100 crystals, our DFT code's and VASP's mean charges of an element differed by 0.01 e in the median, and by about 0.3 e at most, in perchlorates, where our DFT code's match a calculation with all the electrons."}, "notes": ["Sites are numbered by element in the order of the structure's list, and are given only where an element's atoms differ by 0.05 e or more.", "A Bader charge is not an oxidation state: in a salt it's usually smaller, and in an alloy it also counts how the atoms share the space.", "Our own script averages the atoms' charges, and gives any maximum of the density on a bond between two like atoms of a non-metal or metalloid to those atoms.", "Electrons between the atoms, as in an electride, count as an atom's unless the density has a maximum there.", "The remaining notes are on the crystal's structure and ground state.", "Without a U, r²SCAN can turn an insulating oxide or halide with moments into a metal.", "r²SCAN can give a metal moments that are too large, or that the real one lacks, and can choose the wrong order."], "values": {"mean_charges_e": {"Ca": 1.68, "Ru": 2.35, "O": -0.73}, "charges_of_unlike_sites_e": {"O1": -0.83, "O2": -0.84, "O3": -0.62, "O4": -0.61}, "mean_basin_volumes_Å3": {"Ca": 12.5, "Ru": 12.2, "O": 18.8}}, "structure": {"cell": {"a": 9.501, "c": 22.873}, "sites": [["Ca", "6a", 0, 0, 0], ["Ru", "18b", 0.0457, 0.3056, 0.3717], ["O", "18b", 0.0398, 0.2067, 0.4357], ["O", "18b", 0.1322, 0.4279, 0.7101], ["O", "18b", 0.161, 0.4873, 0.9824], ["O", "18b", 0.2073, 0.1084, 0.6907]], "relaxed_in": "r²SCAN", "starting_structure": "a calculated one from the Alexandria database"}, "ground_state": {"method": "r²SCAN", "program": "our DFT code", "energy_above_hull_meV_per_atom": 134, "magnetic_order": "ferromagnetic"}, "notes_on_the_results": {"notes": ["The basins leave out 8% of the cell, where the density is under 0.001 electrons per bohr³.", "The remaining notes are on the crystal's structure and ground state.", "The ground state's Fermi level lies about 0.3 eV above a gap of about 2.4 eV, with 4 electrons between them for every 32 atoms."]}, "run_times": {"this_property": ["Our DFT code, r²SCAN single point with Bader charges (32 atoms, 196 k-points, spin-polarised): 1.9 min on 16 vCPUs (AMD EPYC)."]}}